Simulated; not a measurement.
{"formula": "W2MoTe4Se2", "space_group": "P3m1", "property": "large polarons", "method": {"name": "r²SCAN+rVV10, by Fröhlich's model and Feynman's solution of it, from the band masses, the Born charges and the vibrations at Γ, with the response to a field in r²SCAN", "program": "dft", "known_error": "In our tests on six simple semiconductors and halides, the electrons' coupling lay within 20% of the value that follows from measurements in five (listed by Devreese, arXiv:cond-mat/0004497) and was half of it in CuCl (whose measured phonon we took from memory), and holes, edges of d or f bands and compounds of Pb, Bi or Po weren't tested."}, "notes": ["Spin–orbit coupling is left out. Where an edge is made of the levels of W or Te or Se, other than s levels, it can change that carrier's mass severalfold, and the other values change with the mass.", "Masses are in electron masses, at the polar phonons' energy from each band edge, and α is the Fröhlich coupling. The model leaves out short-range forces, which can trap a carrier whatever its α.", "The remaining notes are on the crystal's structure and ground state.", "The ground state's two gaps alone don't show whether spin–orbit coupling has inverted the bands.", "With spin–orbit coupling a gap in r²SCAN+rVV10 is usually too narrow, unless the bands are inverted, so it needn't be nearer the real one than the gap without."], "caution": "Some of these results are doubtful; see the notes after them.", "values": {"electron_frohlich_coupling": null, "electron_polaron_binding_meV": null, "electron_polaron_mass_m_e": null, "hole_frohlich_coupling": 0.068, "hole_polaron_binding_meV": 2.0, "hole_polaron_mass_m_e": 0.77, "mean_longitudinal_polar_phonon_meV": 29}, "structure": {"cell": {"a": 3.451, "c": 21.481}, "sites": [["W", "1a", 0, 0, 0], ["W", "1b", "1/3", "2/3", 0.3173], ["Mo", "1a", 0, 0, 0.652], ["Te", "1a", 0, 0, 0.2319], ["Te", "1a", 0, 0, 0.4027], ["Te", "1b", "1/3", "2/3", 0.5668], ["Te", "1b", "1/3", "2/3", 0.7371], ["Se", "1b", "1/3", "2/3", 0.0752], ["Se", "1b", "1/3", "2/3", 0.9248]], "relaxed_in": "r²SCAN+rVV10", "starting_structure": "a calculated one from the Alexandria database"}, "ground_state": {"method": "r²SCAN+rVV10", "program": "dft", "energy_above_hull_meV_per_atom": 51, "magnetic_order": "none"}, "notes_on_the_results": {"notes": ["ε∞ is 13.39 and ε₀ is 14.0, and 1/ε∞ − 1/ε₀, as a mean over directions, is 0.00328. The longitudinal polar modes that screen most lie between 25 and 30 meV.", "Electrons, at K: by our interpolation, one of their bands is flat, or curves the other way, in some direction, so no mass is given, and the model isn't applied.", "Holes, at H: the conductivity mass is 0.76, and α uses ⟨√m⟩² = 0.97. Summed over the polar modes, α is 0.07, and with a mean phonon of 29 meV the length √(ħ/2mω) is 11.6 Å. The polaron is bound by 2.0 meV, and its mass is 0.77. With the band's anisotropy, the coupling adds to the polaron's mass, to first order, as α = 0.09 would in a round band. By direction and band, the masses run from about 0.49 to 16 or more, so one mass stands for them only roughly.", "Each band within 0.12 eV of an edge is calculated out to 0.4 Å⁻¹ from it, and interpolated smoothly between the calculated directions. The conductivity mass is from the carriers' mean squared speed in those bands, by Boltzmann's weights. Their kT is set to two fifths of the phonons' energy, so that a parabolic band's current would be carried at that energy.", "For the coupling and the range of masses, a band is taken as a parabola in each direction, which understates α and the polaron's mass where it flattens further out. Where it doesn't reach the phonons' energy, the parabola is fitted where it comes nearest to that, and is rough. In the coupling, a split-off band counts by its Boltzmann factor at 300 K, or is left out if it's over 0.04 eV away and flat in some direction. A polaron's mass is the conductivity mass times the factor that Feynman's whole solution gives for the ellipsoid that best fits its band.", "The lowest vibration at Γ, at 6 cm⁻¹, is too near zero to tell whether the crystal would distort.", "In this method a strain lowers the structure's energy, so it is mechanically unstable, and these values are for it undistorted.", "With so narrow a calculated gap, ε∞ and a light band's mass can be far off, and the polarons' values with them.", "Spin–orbit coupling may invert the bands, and these values, which leave it out, could then be far off.", "The remaining notes are on the crystal's structure and ground state.", "In r²SCAN+rVV10, a gap as narrow as this crystal's is often half the real one, or less."]}, "run_times": {"this_property": ["r²SCAN+rVV10 finite-difference Γ-point phonons with their ground state (9 atoms, 225 k-points): 3.6 min on 16 vCPUs (Intel Xeon).", "r²SCAN DFPT permittivity and Born charges with their ground state (9 atoms, 225 k-points, further k-points of its own for the field's response): 63 s on 16 vCPUs (AMD EPYC).", "r²SCAN+rVV10 single point with band energies, 2 runs (9 atoms, 144 k-points): 11 s (bands at 70 k-points) and 15 s (bands at 71 k-points) on 16 vCPUs (Intel Xeon).", "r²SCAN+rVV10 single point with band energies, 4 runs (9 atoms, 144 k-points): from 9 s (bands at 1 k-point) to 17 s (bands at 6 k-points) on 4 vCPUs (Intel Xeon), summing to 52 s.", "r²SCAN+rVV10 single point with band energies (9 atoms, 144 k-points, bands at 169 k-points): 61 s on 4 vCPUs (Intel Xeon).", "Together these used 89 vCPU-minutes."]}}